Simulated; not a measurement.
{"formula": "La2Pt4GaSn3", "space_group": "P-4m2", "property": "orbital make-up of the electronic states", "method": {"name": "r²SCAN, with Löwdin's projections of the states", "program": "our DFT code", "known_error": "In our tests on 61 crystals, our DFT code and VASP agreed within 0.05 eV on a centre and 1 point on a share nine times in ten, but another choice of orbitals often changes a share by 10 to 60% of itself, and typically moves a centre by 0.1 eV, or by 0.3 for an early metal's d and 0.7 for a metal's p."}, "notes": ["Our DFT code projects the states on free atoms' orbitals, made orthogonal by Löwdin's method, and our own script averages over energy, so counts and shares are approximate.", "A shell's centre is the mean energy of the middle 80% of its filled states, over all its element's atoms, and its marks are the means around their 10% and 90% points. Its count includes its share of the bonds, so a formally empty shell has one too.", "Energies are from the Fermi level, and states are counted down to −12 eV, or −17 for La 5d, Ga 4s, Ga 4p, Sn 5s and Sn 5p. A shell may have gaps between its marks, so its centre is a mean and needn't be a level. Weight in a distant band can pull a mark far out, and the centre too.", "Densities of states are of both spins, and are converged to about 5%, except beside narrow peaks and in dips. Those at the Fermi level are averaged over about 0.1 eV, so beside a steep edge they take in its tail.", "The rest of the states lies in shells that aren't named, such as most elements' outer s, or in no orbital, as between the atoms. Most metals' empty p shells aren't projected on, so their neighbours' counts and shares take in part of that weight.", "The d shell of La is wide enough to take in part of the neighbours' states, so its weight in the filled states and at the Fermi level can be too high.", "The f shell of La is empty in the free atom, so its count is mixed in from other states, and its weight in the filled states and at the Fermi level depends much on the projection.", "These states are calculated without spin–orbit coupling, which would split Pt 5d and Sn 5p."], "structure": {"cell": {"a": 4.561, "c": 10.577}, "sites": [["La", "2g", 0, 0.5, 0.2541], ["Pt", "1a", 0, 0, 0], ["Pt", "1b", 0.5, 0.5, 0], ["Pt", "2g", 0, 0.5, 0.6227], ["Ga", "1c", 0.5, 0.5, 0.5], ["Sn", "1d", 0, 0, 0.5], ["Sn", "2g", 0, 0.5, 0.8695]], "relaxed_in": "r²SCAN", "starting_structure": "a calculated one from the Alexandria database"}, "values": {"filled_shells": {"La 5d": {"electrons_per_atom": 2.1, "centre_eV": -2.45, "lower_mark_eV": -7.1, "upper_mark_eV": -0.3}, "La 4f": {"electrons_per_atom": 0.2, "centre_eV": -1.92, "lower_mark_eV": -4.9, "upper_mark_eV": -0.2}, "Pt 5d": {"electrons_per_atom": 9.0, "centre_eV": -3.5, "lower_mark_eV": -5.0, "upper_mark_eV": -1.9}, "Ga 4s": {"electrons_per_atom": 1.2, "centre_eV": -6.49, "lower_mark_eV": -9.0, "upper_mark_eV": -1.8}, "Ga 4p": {"electrons_per_atom": 2.1, "centre_eV": -3.1, "lower_mark_eV": -7.4, "upper_mark_eV": -0.4}, "Sn 5s": {"electrons_per_atom": 1.3, "centre_eV": -8.04, "lower_mark_eV": -9.6, "upper_mark_eV": -2.5}, "Sn 5p": {"electrons_per_atom": 2.7, "centre_eV": -3.41, "lower_mark_eV": -5.9, "upper_mark_eV": -0.6}}, "states_at_the_fermi_level_per_eV_per_atom": 0.5, "mean_states_per_eV_per_atom_in_ranges_from_the_fermi_level": {"−1.5 to 0 eV": 0.55, "−0.3 to 0 eV": 0.49, "0 to 0.3 eV": 0.53, "0 to 1.5 eV": 0.4}, "shares_at_the_fermi_level_percent": {"La 5d": 31, "Sn 5p": 24, "Pt 5d": 23, "Ga 4p": 9, "La 4f": 3, "Sn 5s": 2, "Ga 4s": 1, "the rest": 7}, "states_at_the_fermi_level_per_eV_per_atom_of_its_element": {"La 5d": 0.78, "La 4f": 0.086, "Pt 5d": 0.29, "Ga 4s": 0.034, "Ga 4p": 0.46, "Sn 5s": 0.028, "Sn 5p": 0.41}}, "ground_state": {"method": "r²SCAN", "program": "our DFT code", "energy_above_hull_meV_per_atom": 21, "magnetic_order": "none"}, "notes_on_the_results": {"notes": ["Within 1.5 eV of the Fermi level the density of states, per eV and atom and averaged over about 0.1 eV, is highest (0.87) at −0.70 eV. It stays above half of that from −1.03 to +0.38 eV. Within 1.5 eV of the Fermi level it is lowest (0.33) at +1.35 eV."]}, "run_times": {"this_property": ["Our DFT code, r²SCAN single point with density of states (10 atoms, 256 k-points, 1,575-point k-mesh for the density of states): 41 s on 16 vCPUs (AMD EPYC)."]}}